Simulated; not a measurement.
{"formula": "CsMnBr3", "space_group": "P6_3/mmc", "property": "the elastic constants, and the bulk, shear and Young's moduli, in a hybrid", "method": {"name": "small strains in a hybrid, starting from the crystal as relaxed in PBE0", "program": "dft", "run_in": "PBE0", "as_run": ["The DFT code strained the relaxed crystal in PBE0. Its stresses aren't corrected for its coarse k-mesh, since r²SCAN may not hold this insulator's state."], "in_general": "The crystal is strained slightly along each independent direction, in the hybrid that relaxed it and its own magnetic order. Each cell's atoms are relaxed on a coarse k-mesh, and r²SCAN's change of stress on a fine one corrects for that, except in a magnetic or correlated insulator, or where a strain nearly closes r²SCAN's gap. The moduli are Hill's means at 0 K. The DFT code relaxes the crystal and each strained cell's atoms, and gives the stresses. Our own scripts combine them and fit the constants."}, "notes": ["The DFT code strained the relaxed crystal in PBE0. Its stresses aren't corrected for its coarse k-mesh, since r²SCAN may not hold this insulator's state."], "caution": "Some of these results are doubtful; see the notes after them.", "values": {"bulk_modulus_in_GPa": 12, "shear_modulus_in_GPa": 4, "Young's_modulus_in_GPa": 11}, "structure": {"cell": {"a": 7.786, "c": 6.567}, "sites": [["Cs", "2c", "1/3", "2/3", 0.25], ["Mn", "2a", 0, 0, 0], ["Br", "6h", 0.8416, 0.6832, 0.25]], "relaxed_in": "PBE0", "starting_structure": "a measured one from the Crystallography Open Database"}, "notes_on_the_results": {"notes": ["Elastic constants in GPa (atoms relaxed under strains of about 1%, x along a and y in the plane of a and b, averaged over magnetic domains): C₁₁ = 21.6, C₁₂ = 7.5, C₁₃ = 4.0, C₃₃ = 36.5, C₄₄ = 1.0.", "A polycrystal, by Hill's mean: bulk modulus 12.1 GPa, shear modulus 4.1 GPa, Young's modulus 10.9 GPa, Poisson's ratio 0.35. The crystal is so anisotropic that the mean is only a rough guide, since Reuss's and Voigt's bounds put the shear modulus between 2.0 and 6.1 GPa."]}, "run_times": {"this_calculation": ["PBE0 relaxation in a fixed cell for the elastic constants, 7 runs (20 atoms, 4 k-points, spin-polarised): from 28 s (4 steps) to 68 s (3 steps) on 16 vCPUs, summing to 5.0 min."]}}